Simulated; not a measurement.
{"formula": "KPrCr2O8", "space_group": "P-3m1", "property": "orbital make-up of the electronic states", "method": {"name": "r²SCAN, with Löwdin's projections of the states", "program": "our DFT code", "known_error": "In our tests on 61 crystals, our DFT code and VASP agreed within 0.05 eV on a centre and 1 point on a share nine times in ten, but another choice of orbitals often changes a share by 10 to 60% of itself, and typically moves a centre by 0.1 eV, or by 0.3 for an early metal's d and 0.7 for a metal's p."}, "notes": ["Our DFT code projects the states on free atoms' orbitals, made orthogonal by Löwdin's method, and our own script averages over energy, so counts and shares are approximate.", "A shell's centre is the mean energy of the middle 80% of its filled states, over all its element's atoms, and its marks are the means around their 10% and 90% points. Its count includes its share of the bonds, so a formally empty shell has one too.", "What a shell has below the lowest energy that is counted, as in the 2s bands of N, O and F, is left out, so its count can be short.", "Energies are from the valence-band top, and states are counted down to −12 eV, or −17 for K 3p. A shell may have gaps between its marks, so its centre is a mean and needn't be a level. Weight in a distant band can pull a mark far out, and the centre too.", "The shares of the highest filled and the lowest empty state are means over any states that are degenerate with them. Those within 0.3 eV can differ, since a flatter band nearby can outweigh that state.", "The rest of the states lies in shells that aren't named, such as most elements' outer s, or in no orbital, as between the atoms. Most metals' empty p shells aren't projected on, so their neighbours' counts and shares take in part of that weight.", "The d shell of Pr is wide enough to take in part of the neighbours' states, so its weight in the filled states can be too high.", "The remaining notes are on the crystal's structure and ground state.", "Pr is calculated as trivalent, with its 4f electrons held in the core, so their moment and levels are left out. Its PAW file is pslibrary's, regenerated with an added f projector that was set by agreement with VASP.", "Pr's filled 4f level can really lie above the anions' bands, and narrow the gap greatly.", "The gap in r²SCAN is usually too narrow, unless a real 4f level lies inside it."], "structure": {"cell": {"a": 5.81, "c": 7.614}, "sites": [["K", "1a", 0, 0, 0], ["Pr", "1b", 0, 0, 0.5], ["Cr", "2d", "1/3", "2/3", 0.2238], ["O", "2d", "1/3", "2/3", 0.0149], ["O", "6i", 0.1782, 0.8218, 0.2963]], "relaxed_in": "r²SCAN", "starting_structure": "a calculated one from the Alexandria database"}, "values": {"filled_shells": {"K 3p": {"electrons_per_atom": 6.0, "centre_eV": -10.84, "lower_mark_eV": -10.9, "upper_mark_eV": -10.8}, "Pr 5d": {"electrons_per_atom": 1.1, "centre_eV": -2.61, "lower_mark_eV": -4.0, "upper_mark_eV": -0.6}, "Cr 3d": {"electrons_per_atom": 3.9, "centre_eV": -3.4, "lower_mark_eV": -3.9, "upper_mark_eV": -3.0}, "O 2p": {"electrons_per_atom": 4.7, "centre_eV": -1.78, "lower_mark_eV": -3.6, "upper_mark_eV": -0.2}}, "shares_within_0.3_eV_of_the_valence_band_top_percent": {"O 2p": 98, "the rest": 1}, "shares_within_0.3_eV_of_the_conduction_band_bottom_percent": {"Cr 3d": 52, "O 2p": 33, "Pr 5d": 10, "the rest": 5}, "shares_of_the_highest_filled_state_percent": {"O 2p": 100}, "shares_of_the_lowest_empty_state_percent": {"Cr 3d": 53, "O 2p": 28, "Pr 5d": 15, "the rest": 4}}, "ground_state": {"method": "r²SCAN", "program": "our DFT code", "energy_above_hull_meV_per_atom": 22, "magnetic_order_without_4f_moments": "none"}, "notes_on_the_results": {"notes": ["The highest energy at which K 3p holds most of the states is −10.82 eV, and the next band begins 6.75 eV above that."]}, "run_times": {"this_property": ["Our DFT code, r²SCAN single point with density of states (12 atoms, 100 k-points, 968-point k-mesh for the density of states): 19 s on 16 vCPUs (Intel Xeon)."]}}